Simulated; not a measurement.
{"formula": "YVO4", "space_group": "Cmcm", "property": "point defect", "of": {"defect": "Mg on Y's site"}, "method": {"name": "HSE06 supercell at one k-point, with the atoms held where r²SCAN left them after a search in PBEsol, and corrected for its size", "program": "VASP 6.6.1, with our DFT code for the band gap and the permittivities, and pydefect 0.10.1 for the correction", "known_error": "Only two deep acceptors' levels were checked, which were 0.06 and 0.13 eV deeper than measured; it binds localised holes less deeply than our study in r²SCAN, by up to 2 eV in the widest gaps."}, "notes": ["Charges from +1 to −1 were calculated, in a supercell of 72 atoms whose images lie 9.7 Å apart. There, at one mean-value k-point, away from Γ, VASP relaxed nine defect structures with PBEsol, and then, with r²SCAN, the best at each charge that the defect held. A relaxation stops, often at its first step in the second functional, once it is predicted to gain under 4 meV more in the first or 8 meV in the second, and that gain is counted. One that runs out of steps may have up to 50 meV left. The size correction (after Kumagai and Oba) uses a static permittivity of 9.8 to 16.8 by axis.", "This Mg has no valence electron left to give once the defect's charge is −1, so at +1 the further holes are on the host's atoms. Only the nearest neighbours are listed, so longer bonds may be left out.", "In such a compound of V, HSE06's gap may be too wide as well as too narrow, and the levels' depths err with it.", "The remaining notes are on the crystal's structure and ground state.", "In our tests on thirteen oxides of pentavalent V, the gap in r²SCAN was from 13% narrower than the measured one to 30% wider, and more often wider."], "caution": "Some of these results are doubtful; see the notes after them.", "structure": {"cell": {"a": 5.781, "b": 8.639, "c": 7.165}, "sites": [["Y", "4a", 0, 0, 0], ["V", "4c", 0, 0.3648, 0.25], ["O", "8f", 0, 0.2555, 0.0582], ["O", "8g", 0.2452, 0.9757, 0.25]], "relaxed_in": "r²SCAN", "starting_structure": "a calculated one from the Open Quantum Materials Database"}, "values": {"host_band_gap_eV": 4.88, "stable_charges": [1, -1], "transition_levels": [{"charges": "+1/-1", "above_valence_band_eV": 1.12, "below_conduction_band_eV": 3.76}]}, "ground_state": {"method": "r²SCAN", "program": "our DFT code", "energy_above_hull_meV_per_atom": 97, "magnetic_order": "none"}, "notes_on_the_results": {"notes": ["VASP then ran HSE06 on three of the defect's structures and on the perfect cell, with the atoms held. Those are the states that were stable in r²SCAN or might become so, and the hybrid hasn't tested any other charge. The valence-band top is the perfect cell's highest level, moved by r²SCAN's step from its k-point to the true top, and the gap of 4.9 eV is HSE06's by our DFT code.", "As the Fermi level rises through the gap, the defect's charge goes from +1 to −1. (+1/−1) lies 1.12 eV above the valence-band top and 3.76 eV below the conduction-band bottom. It takes more than one electron at once (negative U), and there the charge 0 lies 0.34 eV higher.", "Counting from the valence-band top, the study from r²SCAN's energies, in the same gap, has (+1/0) at 0.98 eV; (0/−1) at 1.09 eV. That study's energy at a charge of 0 isn't plain r²SCAN's, whose self-interaction tends to spread a carrier. The trapped hole's energy is taken from its orbital, as calculated in the same structure without that carrier.", "At a charge of −1, it has 6 O at 2.08 to 2.23 Å, where Y had 6 O at 2.25 to 2.29 Å. At a charge of +1, it has 5 O at 2.00 to 2.33 Å, where Y had 6 O at 2.25 to 2.29 Å (of which 1 O is now 2.47 Å away), and lies 0.3 Å off the site, and 2 O atoms have moved 0.8 Å off their sites, and two O have formed a bond of 1.48 Å.", "At a charge of 0, HSE06 leaves a force of 1.4 eV/Å, net of any in the perfect cell, on an atom of a localised state that misses being stable by 0.34 eV, so that state might gain up to some tenths of an eV by relaxing. With self-interaction taken out, the study in r²SCAN traps a hole 1.09 eV from the valence-band top, at a charge of 0. Methods can differ by half an eV or more on such a carrier, even on one structure.", "The remaining notes are on the crystal's structure and ground state.", "The crystal lies 97 meV per atom above another structure of this formula, a measured one (COD 9009764) in space group I4_1/amd."]}, "run_times": {"this_property": ["Our DFT code, r²SCAN single point (12 atoms, 48 k-points): 8 s on 4 vCPUs (Intel Xeon).", "Our DFT code, HSE06 single point with band energies (12 atoms, 32 k-points, bands at 1 k-point): 20 s on 16 vCPUs (AMD EPYC).", "Our DFT code, r²SCAN single point with band energies (12 atoms, 120 k-points, bands at 4 k-points): 14 s on 4 vCPUs (Intel Xeon).", "Our DFT code, r²SCAN DFPT Γ-point phonons, permittivity and Born charges with their ground state (12 atoms, 48 k-points, further k-points of its own for the field's response): 18 s on 16 vCPUs (AMD EPYC).", "pydefect, finite-size charge corrections, 16 runs: 2 to 6 s each on 4 vCPUs, summing to 57 s.", "Its runs, timed or not, include those on the perfect crystal, and the semilocal search for the defect's structures."]}}